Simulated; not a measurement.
{"formula": "ZrInBi", "space_group": "P4/nmm", "property": "orbital make-up of the electronic states", "method": {"name": "r²SCAN+rVV10, with Löwdin's projections of the states", "program": "our DFT code", "known_error": "In our tests on 61 crystals, our DFT code and VASP agreed within 0.05 eV on a centre and 1 point on a share nine times in ten, but another choice of orbitals often changes a share by 10 to 60% of itself, and typically moves a centre by 0.1 eV, or by 0.3 for an early metal's d and 0.7 for a metal's p."}, "notes": ["Our DFT code projects the states on free atoms' orbitals, made orthogonal by Löwdin's method, and our own script averages over energy, so counts and shares are approximate.", "A shell's centre is the mean energy of the middle 80% of its filled states, over all its element's atoms, and its marks are the means around their 10% and 90% points. Its count includes its share of the bonds, so a formally empty shell has one too.", "Energies are from the Fermi level, and states are counted down to −17 eV. A shell may have gaps between its marks, so its centre is a mean and needn't be a level. Weight in a distant band can pull a mark far out, and the centre too.", "Densities of states are of both spins, and are converged to about 5%, except beside narrow peaks and in dips. Those at the Fermi level are averaged over about 0.1 eV, so beside a steep edge they take in its tail.", "The rest of the states lies in shells that aren't named, such as most elements' outer s, or in no orbital, as between the atoms. Most metals' empty p shells aren't projected on, so their neighbours' counts and shares take in part of that weight.", "These states are calculated without spin–orbit coupling, which would split Bi 6p and In 5p."], "values": {"filled_shells": {"Zr 4d": {"electrons_per_atom": 3.1, "centre_eV": -1.65, "lower_mark_eV": -5.2, "upper_mark_eV": -0.4}, "In 5s": {"electrons_per_atom": 1.4, "centre_eV": -4.57, "lower_mark_eV": -7.4, "upper_mark_eV": -1.4}, "In 5p": {"electrons_per_atom": 1.7, "centre_eV": null, "lower_mark_eV": null, "upper_mark_eV": -0.4}, "Bi 6s": {"electrons_per_atom": 1.7, "centre_eV": -11.05, "lower_mark_eV": -11.8, "upper_mark_eV": -6.8}, "Bi 6p": {"electrons_per_atom": 3.4, "centre_eV": -2.71, "lower_mark_eV": -5.2, "upper_mark_eV": -1.0}}, "states_at_the_fermi_level_per_eV_per_atom": 0.43, "mean_states_per_eV_per_atom_in_ranges_from_the_fermi_level": {"−1.5 to 0 eV": 0.7, "−0.3 to 0 eV": 0.5, "0 to 0.3 eV": 0.4, "0 to 1.5 eV": 0.52}, "shares_at_the_fermi_level_percent": {"Zr 4d": 47, "In 5p": 28, "Bi 6p": 12, "In 5s": 7, "Bi 6s": 3, "the rest": 4}, "states_at_the_fermi_level_per_eV_per_atom_of_its_element": {"Zr 4d": 0.6, "In 5s": 0.089, "In 5p": 0.36, "Bi 6s": 0.039, "Bi 6p": 0.15}}, "structure": {"origin_choice": 2, "cell": {"a": 3.92, "c": 9.998}, "sites": [["Zr", "2c", 0.25, 0.25, 0.0932], ["In", "2c", 0.25, 0.25, 0.4188], ["Bi", "2c", 0.25, 0.25, 0.7871]], "relaxed_in": "r²SCAN+rVV10", "starting_structure": "a calculated one from the Alexandria database"}, "ground_state": {"method": "r²SCAN+rVV10", "program": "our DFT code", "energy_above_hull_meV_per_atom": 87, "magnetic_order": "none"}, "notes_on_the_results": {"notes": ["Part of In 5p lies far down, among the s bands, which pull its lower mark down to −9.3 eV, and can pull its centre too, which comes out at −3.27 eV, so neither is given as a value.", "Within 1.5 eV of the Fermi level the density of states, per eV and atom and averaged over about 0.1 eV, is highest (1.18) at −0.85 eV. It stays above half of that from −1.03 to −0.33 eV. Within 1.5 eV of the Fermi level it is lowest (0.38) at −1.10 eV."]}, "run_times": {"this_property": ["Our DFT code, r²SCAN+rVV10 single point with density of states (6 atoms, 324 k-points, 2,023-point k-mesh for the density of states): 11 s on 16 vCPUs (AMD EPYC)."]}}